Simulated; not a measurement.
{"formula": "Ca3AlSb3", "space_group": "Pnma", "property": "relaxed structure and formation energy", "method": {"name": "r²SCAN+rVV10", "program": "dft", "known_error": "On compounds with a large volume per atom in our tests, it missed measured formation enthalpies by 0.06 eV per atom and volumes by 1.7% on average. Its competing phases and elements may have used one too. Put on one zero, their energies agreed within 0.13 meV per atom in nine of ten, but about one magnetic run in fifty ended in another state."}, "notes": ["A learned potential took the relaxation's first steps, and DFT finished it. No distortion of lower symmetry was looked for, except any that an order of spins or orbitals brings, so the crystal may be unstable against one.", "The values with spin–orbit coupling rest on a further run, with no atom moved. All the others leave it out.", "The hull is built from a list of measured and predicted phases of these elements, in the same method. Most of those were relaxed by a learned potential and then loosely by DFT, which in a few left the potential's cell as it was.", "A label such as Ca1 counts that element's sites, in the structure's order.", "The formation energy is relative to fcc Ca, fcc Al and rhombohedral Sb.", "Without spin–orbit coupling, a narrow gap in r²SCAN+rVV10 of a compound of Sb, Te, Hg or Tl can be too wide as well as too narrow.", "With spin–orbit coupling a gap in r²SCAN+rVV10 is usually too narrow, so it needn't be nearer the real one than the gap without."], "caution": "Some of these results are doubtful; see the notes after them.", "values": {"formation_energy_eV_per_atom": -1.02, "energy_above_hull_meV_per_atom": 0, "cohesive_energy_eV_per_atom": 3.7, "band_gap_eV": 0.57, "gap_is_direct": true, "least_direct_gap_eV": 0.57, "density_g_per_cm3": 4.15, "volume_Å3_per_atom": 29.29, "magnetic_order": "none", "formation_energy_with_spin_orbit_eV_per_atom": -1.02, "band_gap_with_spin_orbit_eV": 0.38, "least_direct_gap_with_spin_orbit_eV": 0.38, "dimensions_of_bonding": 3, "is_polar": false, "nearest_neighbours_Å": {"Al–Sb": 2.7, "Ca–Sb": 3.11}, "neighbours": {"Ca1": "6 Sb at 3.15 to 3.42 Å and 1 Ca at 3.64 Å", "Ca2": "5 Sb (2 at 3.11, 1 at 3.15 and 2 at 3.22 Å), 2 Al at 3.24 Å and 1 Ca at 3.64 Å", "Ca3": "6 Sb at 3.15 to 3.39 Å", "Al": "4 Sb (1 at 2.70, 1 at 2.72 and 2 at 2.74 Å) and 2 Ca at 3.24 Å", "Sb1": "2 Al at 2.74 Å (110° apart) and 5 Ca at 3.15 to 3.42 Å [1 more Ca at 3.91 Å]", "Sb2 and Sb3": "1 Al at 2.70 to 2.72 Å and 6 Ca at 3.11 to 3.39 Å"}, "lowest_mixture_of_other_formulas": [{"formula": "Ca5Al2Sb6", "space_group": "Pbam", "share_of_atoms": 0.576, "formation_energy_eV_per_atom": -0.947, "structure_is_from": "the Materials Project"}, {"formula": "Ca14AlSb11", "space_group": "I4_1/acd", "share_of_atoms": 0.384, "formation_energy_eV_per_atom": -1.201, "structure_is_from": "the Materials Project"}, {"formula": "Al", "share_of_atoms": 0.039}], "energy_above_that_mixture_meV_per_atom": -13}, "measured": ["Measured: band gap 0.65 eV.", "Measured: density 4.14 g/cm³ (orthorhombic, calculated from X-ray cell).", "Measured: density 4.14 g/cm³ (theoretical density from unit cell)."], "structure": {"cell": {"a": 12.851, "b": 4.486, "c": 14.225}, "sites": [["Ca", "4c", 0.0597, 0.25, 0.111], ["Ca", "4c", 0.2723, 0.25, 0.2797], ["Ca", "4c", 0.3492, 0.25, 0.9956], ["Al", "4c", 0.0667, 0.25, 0.7029], ["Sb", "4c", 0.0402, 0.25, 0.3509], ["Sb", "4c", 0.1128, 0.25, 0.8898], ["Sb", "4c", 0.2556, 0.25, 0.6194]], "relaxed_in": "r²SCAN+rVV10", "before_relaxation": {"source": "a calculated one from the Materials Project", "space_group": "Pnma", "cell": {"a": 12.938, "b": 4.513, "c": 14.333}, "sites": [["Ca", "4c", 0.0593, 0.25, 0.111], ["Ca", "4c", 0.2717, 0.25, 0.2796], ["Ca", "4c", 0.3492, 0.25, 0.996], ["Al", "4c", 0.0676, 0.25, 0.7032], ["Sb", "4c", 0.0394, 0.25, 0.3501], ["Sb", "4c", 0.1131, 0.25, 0.8894], ["Sb", "4c", 0.2555, 0.25, 0.6193]]}}, "notes_on_the_results": {"notes": ["With a gap as narrow as this crystal's, r²SCAN+rVV10 can put the wrong valley lowest, as it does in Ge.", "Another structure of this formula, one built by analogy with a form of Sr₃AlSb₃, in space group Cmce, lies 27 meV per atom above the crystal.", "The relaxed crystal is itself among the listed phases, one from the Materials Project, and the Materials Project or the COD lists a sample in its space group.", "No moments survive from a start with parallel spins.", "The band gap is direct, at Γ.", "Its band edges weren't searched for again with spin–orbit coupling, so its gap with that may be too wide."]}, "run_times": {"relaxation_and_ground_state": ["The learned potential PET-MAD, first guess at the structure, which DFT may not use (28 atoms): 12 s on 4 vCPUs (AMD EPYC).", "r²SCAN+rVV10 single point, 2 runs (28 atoms): 17 s (12 k-points, spin-polarised) and 17 s (60 k-points) on 16 vCPUs (AMD EPYC).", "r²SCAN+rVV10 single point (28 atoms, 20 k-points): 26 s on 4 vCPUs (AMD EPYC).", "r²SCAN+rVV10 relaxation (28 atoms, 24 k-points, 5 steps): 22 s on 16 vCPUs (AMD EPYC).", "r²SCAN+rVV10 single point with band energies, 2 runs (28 atoms, 32 k-points): 12 s (bands at 4 k-points) and 41 s (bands at 66 k-points) on 16 vCPUs (AMD EPYC).", "r²SCAN+rVV10+SOC single point with band energies (28 atoms, 20 k-points, bands at 8 k-points): 39 s on 16 vCPUs (AMD EPYC).", "Together these used 42 vCPU-minutes."]}}